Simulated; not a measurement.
{"formula": "C16H10CuN12", "space_group": "P-1", "property": "Bader charges", "method": {"name": "r²SCAN+rVV10, with Bader's analysis of the density", "program": "our DFT code", "known_error": "In our tests on over 100 crystals, our DFT code's and VASP's mean charges of an element differed by 0.01 e in the median, and by about 0.3 e at most, in perchlorates, where our DFT code's match a calculation with all the electrons."}, "notes": ["Sites are numbered by element in the order of the structure's list, and are given only where an element's atoms differ by 0.05 e or more.", "A Bader charge is not an oxidation state: in a salt it's usually smaller, and in an alloy it also counts how the atoms share the space.", "Our own script averages the atoms' charges, and gives any maximum of the density on a bond between two like atoms of a non-metal or metalloid to those atoms.", "The remaining notes are on the crystal's structure and ground state.", "Without a U, the gap in r²SCAN+rVV10 of a compound with moments on an open d shell can be several times too narrow.", "r²SCAN+rVV10 can choose the wrong magnetic order, or give one to a crystal that really has none."], "caution": "The crystal's structure or ground state is in some doubt; see the notes after the results.", "structure": {"cell": {"a": 7.609, "b": 8.148, "c": 13.977, "alpha": 95.76, "beta": 99.96, "gamma": 104.87}, "sites": [["Cu", "2i", 0.2727, 0.2409, 0.1052], ["C", "2i", -0.0086, 0.553, 0.8927], ["C", "2i", 0.0764, 0.0577, 0.7188], ["C", "2i", 0.1533, 0.0722, 0.8874], ["C", "2i", 0.167, 0.736, 0.5496], ["C", "2i", 0.1874, 0.6419, 0.4662], ["C", "2i", 0.2091, 0.6834, 0.6405], ["C", "2i", 0.2515, 0.4977, 0.4775], ["C", "2i", 0.2712, 0.391, 0.3926], ["C", "2i", 0.2712, 0.5377, 0.644], ["C", "2i", 0.3238, 0.1848, 0.3011], ["C", "2i", 0.2886, 0.5626, 0.8851], ["C", "2i", 0.3642, 0.0358, 0.2553], ["C", "2i", 0.3754, 0.9017, 0.1036], ["C", "2i", 0.4272, 0.9145, 0.3036], ["C", "2i", 0.4374, 0.7743, 0.146], ["C", "2i", 0.4656, 0.7826, 0.2474], ["N", "2i", 0.0451, 0.0963, 0.6403], ["N", "2i", 0.1291, 0.4064, 0.0781], ["N", "2i", 0.1052, 0.9925, 0.7989], ["N", "2i", 0.1113, 0.4939, 0.8574], ["N", "2i", 0.1993, 0.1247, 0.9713], ["N", "2i", 0.2595, 0.4311, 0.3027], ["N", "2i", 0.2911, 0.3025, 0.247], ["N", "2i", 0.3097, 0.2351, 0.3938], ["N", "2i", 0.2945, 0.447, 0.5648], ["N", "2i", 0.3187, 0.1368, 0.47], ["N", "2i", 0.3407, 0.0304, 0.1567], ["N", "2i", 0.4507, 0.6141, 0.9016], ["H", "2i", 0.1137, 0.8466, 0.544], ["H", "2i", 0.1501, 0.6754, 0.3938], ["H", "2i", 0.1993, 0.0364, 0.4506], ["H", "2i", 0.1918, 0.7521, 0.7072], ["H", "2i", 0.3038, 0.4913, 0.7129], ["H", "2i", 0.3093, 0.215, 0.5302], ["H", "2i", 0.3531, 0.9022, 0.0249], ["H", "2i", 0.4474, 0.9257, 0.3828], ["H", "2i", 0.463, 0.6719, 0.0997], ["H", "2i", 0.5157, 0.6868, 0.2831]], "relaxed_in": "r²SCAN+rVV10", "starting_structure": "a measured one from the Crystallography Open Database"}, "values": {"mean_charges_e": {"Cu": 1.22, "C": 0.71, "N": -1.19, "H": 0.18}, "charges_of_unlike_sites_e": {"C1": 1.81, "C2": 1.73, "C3": 1.82, "C4": -0.03, "C5": -0.01, "C6": -0.04, "C7": 0.59, "C8": 1.0, "C9": 0.57, "C10": 1.05, "C11": 1.76, "C12": 0.54, "C13": 0.54, "C14": 0.0, "C15": 0.01, "C16": 0.0, "N1": -1.37, "N2": -1.39, "N3": -1.54, "N4": -1.5, "N5": -1.42, "N6": -0.67, "N7": -0.77, "N8": -0.96, "N9": -1.3, "N10": -0.71, "N11": -1.29, "N12": -1.4, "H1": 0.09, "H2": 0.12, "H3": 0.45, "H4": 0.09, "H5": 0.08, "H6": 0.48, "H7": 0.1, "H8": 0.12, "H9": 0.13, "H10": 0.1}, "mean_basin_volumes_Å3": {"Cu": 10.4, "C": 9.1, "N": 16.2, "H": 5.3}}, "ground_state": {"method": "r²SCAN+rVV10", "program": "our DFT code", "energy_above_hull_meV_per_atom": 301, "magnetic_order": "ferromagnetic", "kind_of_order_is_decided_in_this_method": false}, "notes_on_the_results": {"notes": ["The remaining notes are on the crystal's structure and ground state.", "The magnetic order is undecided, since the lowest states are too close to rank with confidence."]}, "run_times": {"this_property": ["Our DFT code, r²SCAN+rVV10 single point with Bader charges (78 atoms, 64 k-points, spin-polarised): 3.5 min on 16 vCPUs (AMD EPYC)."]}}